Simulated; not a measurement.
{"material": "amorphous Sb₁₇Se₆₈S₁₅", "family": "selector and phase-change alloys", "design": {"base": "Se", "second": "Sb", "second_percent": 17, "third": "S", "third_percent": 15, "fourth": null, "fourth_percent": 0}, "nominal_atomic_percent": {"S": 15.0, "Sb": 17.0, "Se": 68.0}, "method": "One cell of this glass. A learned potential (a NEP) made a melt of about 100 atoms at 1400 K. The DFT code then cooled it on r²SCAN+rVV10's own forces, from 1200 to 300 K at 14 K/ps under 0.3 GPa, at Γ, with large-core PAW datasets, a cutoff of 300 eV, a smearing of 0.15 eV, steps of 7 fs and a loose convergence of the electrons. It then relaxed the atoms and the volume at 0 K, with its usual datasets. One cell's values scatter about the glass's. The load was chosen to bring six trial glasses near their measured densities when a learned potential cooled them. So fast a quench leaves more disorder than a real glass has, and the composition may really crystallise or unmix. The DFT code calculated the cells in r²SCAN+rVV10 at Γ, without spin. A cell counts as relaxed if no force is over 0.15 eV/Å. A learned potential proposes how the ions follow a strain or a field, and directions in which it slides are pinned. That can leave one cell's modulus a fifth too high. The moduli are Voigt's averages, an upper bound. Neighbours are counted within 0.4 Å of the sum of their covalent radii but not across four-membered rings, and their means are over the atoms. The mean bond length averages each kind of bond's median. The formation energy is from the elements' crystals, in the same build and at the same cutoff but on their own k-meshes, with no correction. The electrons' responses are plain r²SCAN's. ε∞ and the Born charges are by perturbation theory, on a shifted 2×2×2 mesh. The spectrum is the DFT code's, of independent electrons on a 2×2×2 mesh, with the empty bands raised by HSE06's shift. Tauc's line is fitted where α is 100,000 to 400,000 per cm. The index is at 1550 nm, from that spectrum alone. The index leaves out the defects' absorption, below the Tauc gap or under 0.25 eV in r²SCAN. From that cut up to the foot of the range of Tauc's fit, or to 0.2 eV above the cut if that is higher, ε₂ is capped by a curve of Tauc's form, (1 − cut/E)², which is scaled to meet the spectrum there, so that ε₂ falls to zero with no step. That shape is a choice. The cut, and the share of ε₂ that the cap keeps, are the whole glass's. A nearly gapless cell's index can be a fifth from the others'. In plain r²SCAN this cell's gap is 1.34 eV at Γ, but 1.21 eV on the spectrum's mesh, so a gap at Γ overstates its band gap.", "check_against_measurements": "None of these values has been checked against measurements.", "atoms_in_the_cell": {"S": 15, "Sb": 18, "Se": 70}, "density_g_per_cm3": 4.284, "youngs_modulus_gpa": null, "mean_coordination": 2.175, "mean_bond_length_angstrom": 2.452, "formation_energy_ev_per_atom": -0.021, "static_dielectric_constant": 10.85, "refractive_index": 2.703, "tauc_gap_ev": 1.693, "bulk_modulus_gpa": null, "shear_modulus_gpa": null, "electronic_dielectric_constant": 7.5, "hse06_gap_between_levels_at_gamma_ev": 1.847, "failures": [], "structure_relaxed_by_dft": {"cubic_cell_side_angstrom": 14.703, "positions_angstrom": {"S": [[4.577, 8.62, 13.121], [3.802, 12.853, 1.281], [13.802, 0.887, 11.607], [4.521, 4.818, 8.12], [2.852, 13.963, 2.68], [5.744, 13.914, 4.69], [3.611, 3.551, 13.596], [13.366, 11.103, 5.742], [1.749, 0.664, 1.594], [8.157, 10.427, 11.723], [8.638, 13.48, 12.991], [13.252, 0.575, 7.692], [13.429, 7.943, 3.156], [1.749, 11.214, 10.982], [13.714, 6.069, 6.591]], "Sb": [[10.23, 10.084, 13.125], [14.674, 1.299, 3.259], [2.106, 14.45, 9.41], [13.771, 3.023, 12.852], [7.07, 1.265, 5.283], [0.874, 12.344, 6.021], [5.359, 8.6, 4.75], [0.007, 2.466, 6.934], [11.311, 0.078, 3.052], [13.153, 10.177, 2.186], [4.413, 2.506, 2.709], [13.251, 6.045, 9.03], [1.728, 4.067, 0.462], [11.96, 14.252, 12.511], [7.552, 2.966, 9.375], [8.401, 9.374, 2.368], [11.473, 6.993, 0.264], [4.161, 11.474, 8.025]], "Se": [[6.746, 13.977, 8.127], [10.359, 4.317, 8.387], [1.408, 7.336, 10.945], [3.399, 13.886, 7.246], [5.268, 8.242, 7.357], [2.131, 9.523, 4.941], [5.926, 9.85, 1.559], [0.928, 13.178, 13.965], [0.061, 7.958, 7.097], [8.101, 1.208, 2.845], [2.822, 4.57, 2.746], [7.234, 11.692, 13.265], [5.401, 14.196, 0.478], [5.98, 7.998, 11.518], [3.535, 6.642, 7.389], [4.164, 4.669, 10.297], [5.253, 7.913, 0.39], [4.725, 0.041, 12.988], [12.255, 2.297, 4.974], [1.468, 11.016, 13.14], [6.135, 3.733, 1.114], [0.834, 5.269, 9.952], [9.304, 2.401, 7.497], [13.653, 13.617, 3.465], [12.421, 3.571, 9.332], [11.516, 4.212, 12.399], [7.703, 9.613, 4.9], [14.499, 13.554, 8.221], [4.062, 10.91, 4.766], [8.979, 14.296, 0.259], [9.259, 5.746, 5.918], [9.002, 12.271, 5.088], [10.211, 13.937, 9.287], [5.649, 1.211, 8.979], [10.401, 12.76, 1.485], [10.25, 3.998, 14.482], [11.495, 12.047, 9.255], [13.34, 13.151, 14.511], [0.421, 7.274, 13.049], [8.115, 6.759, 2.393], [7.359, 2.535, 12.894], [8.029, 12.97, 9.741], [7.383, 6.188, 4.547], [1.55, 1.15, 5.314], [13.017, 2.076, 0.495], [6.009, 5.67, 11.394], [10.306, 14.208, 5.393], [8.301, 4.658, 13.39], [1.978, 6.607, 14.694], [1.717, 2.199, 8.933], [9.123, 7.927, 14.256], [2.93, 1.528, 12.947], [12.808, 9.235, 14.473], [1.915, 8.7, 2.728], [3.949, 11.706, 10.676], [11.739, 4.083, 3.526], [8.83, 1.736, 11.235], [10.405, 7.7, 6.6], [7.366, 12.982, 3.522], [13.147, 9.698, 7.411], [9.136, 8.672, 8.315], [1.682, 10.657, 7.887], [5.311, 3.116, 5.054], [8.128, 3.511, 2.348], [9.665, 7.48, 10.268], [11.449, 8.604, 11.295], [1.012, 10.603, 1.724], [12.529, 11.973, 11.436], [13.304, 4.134, 1.764], [11.253, 7.465, 2.875]]}}, "notes_on_the_results": {"why_null": "Values of youngs_modulus_gpa, bulk_modulus_gpa and shear_modulus_gpa that aren't known to be sound are left out."}, "run_times": ["melt and quench on a learned NEP in LAMMPS, and an anneal on PET-MAD-S 1.6, of which only 4 hot melts are used here, 6 runs (97 to 103 atoms): 709 to 986 s each on 4 vCPUs (AMD EPYC, Intel Xeon).", "r²SCAN+rVV10 dynamics in the DFT code, for one of a quench's four stages, 16 runs (97 to 103 atoms): 221 to 325 s each on one H100.", "r²SCAN+rVV10 relaxation, 4 runs (97 to 103 atoms): 302 to 472 s each on 8 vCPUs (Intel Xeon).", "r²SCAN optical spectrum and HSE06 levels in the DFT code, 4 runs (97 to 103 atoms): 180 to 519 s each on 16 vCPUs (Intel Xeon).", "r²SCAN+rVV10 elastic constants in the DFT code, with the ions' moves proposed by the learned potential PET-MAD-S 1.6, 4 runs (97 to 103 atoms): 240 to 520 s each on 16 vCPUs (AMD EPYC, Intel Xeon).", "r²SCAN response to a field in the DFT code, 4 runs (97 to 103 atoms): 19 to 30 s each on one H100.", "r²SCAN+rVV10 force constants in the DFT code, along moves proposed by the learned potential PET-MAD-S 1.6, 4 runs (97 to 103 atoms): 134 to 416 s each on 16 vCPUs (AMD EPYC, Intel Xeon)."]}